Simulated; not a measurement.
{"formula": "KCuHfF7", "space_group": "Cmcm", "property": "refractive index and optical absorption", "method": {"name": "r²SCAN by independent particles, moved to HSE06's gap, without excitons, local fields, phonons or spin–orbit coupling", "program": "dft", "known_error": "We have no test on magnets, and in our tests on 54 other crystals with direct gaps over 1.2 eV, it missed the refractive index measured below the gap by 3% on average."}, "notes": ["The onsets share the error of HSE06's gap. In our tests on 44 magnetic insulators of 3d metals, HSE06 missed the measured gap, mostly an edge of absorption, by 0.7 eV on average, and was usually too wide.", "Coordinates of k are in the reciprocal axes of the conventional cell.", "The remaining notes are on the crystal's structure and ground state.", "r²SCAN can choose the wrong magnetic order, or give one to a crystal that really has none."], "caution": "Some of these results are doubtful; see the notes after them.", "values": {"refractive_index_at_long_wavelengths": 1.49, "electronic_permittivity": 2.23, "refractive_index_at_589_nm": 1.5, "refractive_index_at_589_nm_by_polarisation": {"along a": 1.48, "along b": 1.52, "along c": 1.51}, "birefringence_at_long_wavelengths": 0.036, "birefringence_at_589_nm": 0.041, "abbe_number": 80, "onset_of_direct_absorption_at_1_per_μm_eV": 5.03, "onset_above_band_gap_eV": 0.01, "onset_of_direct_absorption_at_10_per_μm_eV": 6.11, "direct_absorption_at_589_nm_per_μm": 0, "efficiency_of_an_ideal_solar_cell_0.5_μm_thick_by_direct_absorption_percent": 0.0}, "structure": {"cell": {"a": 8.318, "b": 12.7, "c": 10.026}, "sites": [["K", "8g", 0.2381, 0.0993, 0.25], ["Cu", "8f", 0, 0.135, 0.5707], ["Hf", "8f", 0, 0.3661, 0.0688], ["F", "4a", 0, 0, 0], ["F", "4c", 0, 0.9201, 0.25], ["F", "8f", 0, 0.2057, 0.1107], ["F", "8f", 0, 0.2785, 0.6149], ["F", "8f", 0, 0.4748, 0.6134], ["F", "8g", 0.1396, 0.3643, 0.25], ["F", "16h", 0.2307, 0.3734, 0.0131]], "relaxed_in": "r²SCAN", "starting_structure": "a measured one from the Crystallography Open Database"}, "ground_state": {"method": "r²SCAN", "program": "dft", "energy_above_hull_meV_per_atom": 3, "magnetic_order": "antiferromagnetic"}, "notes_on_the_results": {"notes": ["Every transition is moved up by 3.43 eV, which makes the least direct gap 5.03 eV, as in HSE06. That is also its band gap, to within 0.02 eV.", "The transition across r²SCAN's least direct gap, at a point near k = (0.6, 0.07, 0), is weak: its Kane energy 2|p|²/m is 0.01 eV, as a mean over polarisations (0.00 along a, 0.00 along b and 0.03 along c). No transition at that point up to 3.0 eV higher has a mean Kane energy of 1 eV.", "Some polarisation reaches 1 per μm at 5.03 eV, and each has done so by 7.42 eV. But they don't all reach it at once until 7.70 eV. By axis, it is first reached at 7.41 eV along a, 5.09 eV along b and 5.03 eV along c.", "Up to 12 eV, the mean ε₂, smoothed by 0.1 eV, has 5 peaks, of which the lowest in energy and the most prominent are 1.0 at 6.3 eV, 0.53 at 8.1 eV, 0.36 at 9.7 eV and 0.36 at 10.6 eV.", "The shift exceeds the gap that it corrects, so the strength of the absorption near the edge is uncertain. Where that absorption is strong, the index is uncertain too, even at long wavelengths. In a magnet one shift for all transitions is crude, and those within an ion's own shell, which colour many such crystals, are missing.", "The remaining notes are on the crystal's structure and ground state.", "Without a U, the gap in r²SCAN of a compound with moments on an open d shell can be several times too narrow."]}, "run_times": {"this_property": ["HSE06 single point with band energies (40 atoms, 18 k-points, bands at 5 k-points, spin-polarised): 1.8 min on 32 vCPUs (AMD EPYC).", "r²SCAN single point with independent-particle optics (40 atoms, 96 k-points, 48-point k-mesh for the optics, 341 bands, k·p interpolation between the k-points, spin-polarised): 4.5 min on 16 vCPUs (Intel Xeon).", "r²SCAN single point with independent-particle optics (40 atoms, 96 k-points, 1 k-point for the optics, 76 empty bands, spin-polarised): 4.2 min on 16 vCPUs (AMD EPYC).", "Together these used 3.3 vCPU-hours."]}}